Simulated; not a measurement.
{"formula": "SiI4", "space_group": "Pa-3", "property": "relaxed structure and ground state", "method": {"name": "r²SCANh", "program": "dft", "in_general": "The crystal is relaxed with density functional theory in a plane-wave PAW code, using r²SCANh, a hybrid of r²SCAN with a tenth of exact exchange, with spin. DFT starts from a learned potential's guess (PET-MAD or PET-OMat) where that lies near the starting structure, and from the starting structure too where the guess goes far. A few collinear magnetic orders are tried wherever a moment survives, and the relaxation keeps the starting symmetry unless such an order lowers it. All this is at 0 K, for perfectly ordered crystals, without zero-point energy, spin–orbit coupling, a Hubbard U or long-range dispersion forces. Here r²SCAN relaxes each crystal first and searches its magnetic orders. r²SCANh then relaxes it again on a coarser k-mesh, and its energy is corrected to the usual mesh by the change that r²SCAN shows between the two. That leaves an error of about 2 meV per atom in an insulator, and up to 20 in a metal. Where both functionals give a crystal no moments and a gap of over 0.15 eV, and r²SCAN shows that the coarser mesh displaces its structure, that is corrected in the same way.", "caveats": ["Spin–orbit coupling, which is left out, may narrow this gap. In our tests on 207 iodides, pooled over methods from PBE and r²SCAN to hybrids and G₀W₀, it took 0.2 eV off the gap in the median, and up to 0.5."]}, "values": {"volume_Å3_per_atom": 46.66, "density_g_per_cm3": 3.81, "formation_energy_eV_per_atom": -0.458, "band_gap_eV": 3.91, "least_direct_gap_eV": 3.91, "magnetic_order": "none"}, "structure": {"cell": {"a": 12.313}, "sites": [["Si", "8c", 0.1315, 0.1315, 0.1315], ["I", "8c", 0.2455, 0.2455, 0.2455], ["I", "24d", 0.0099, 0.2458, 0.0247]], "relaxed_in": "r²SCANh", "starting_structure": "a measured one from the Crystallography Open Database", "before_relaxation": {"space_group": "Pa-3", "cell": {"a": 11.98}, "sites": [["Si", "8c", 0.1307, 0.1307, 0.1307], ["I", "8c", 0.2471, 0.2471, 0.2471], ["I", "24d", 0.0081, 0.248, 0.02]]}}, "measured": ["Measured at an unlisted temperature: a = 11.980 Å (Monatshefte für Chemie 131, 813, 2000; COD 1525681). The relaxed volume is 8.6% larger. In the measured cell, the relaxed fractional coordinates put every atom within 0.07 Å of its measured place."], "notes_on_the_results": {"notes": ["Relaxed SiI₄: space group Pa-3, 40 atoms in the primitive cell, 46.66 Å³ per atom, 3.81 g/cm³", "Neighbours: Si has 4 I (1 at 2.43 and 3 at 2.44 Å) [SiI₄ tetrahedron]. I1 has 1 Si at 2.43 Å. I2 has 1 Si at 2.44 Å.", "The strongest bonds, judged by their lengths, form separate SiI₄ groups, and the shortest contact between those is I–I at 4.31 Å.", "Formation energy: −0.458 eV per atom, from Si (space group Fd-3m) and solid I₂ (space group Cmce).", "Magnetism: no moments.", "r²SCAN had relaxed the crystal to 46.59 Å³ per atom.", "Band gap (r²SCANh): 3.91 eV, direct, at Γ. Spin–orbit coupling, which is left out, may narrow this gap. In our tests on 207 iodides, pooled over methods from PBE and r²SCAN to hybrids and G₀W₀, it took 0.2 eV off the gap in the median, and up to 0.5. On this structure r²SCAN's gap is 3.27 eV, and direct."]}, "run_times": {"this_calculation": ["r²SCAN single point, 2 runs (40 atoms): 24 s (4 k-points) and 1.9 min (2×2×2 k-mesh, spin-polarised) on 4 vCPUs.", "r²SCAN single point (40 atoms, 3×3×3 k-mesh): 10 s on 16 vCPUs (AMD EPYC).", "r²SCAN relaxation (40 atoms, 2×2×2 k-mesh, 6 steps): 2.1 min on 4 vCPUs (Intel Xeon 6975P-C).", "r²SCAN relaxation (40 atoms, 3×3×3 k-mesh, 2 steps): 27 s on 16 vCPUs (Intel Xeon).", "r²SCANh relaxation (40 atoms, 4 k-points, 5 steps): 3.0 min on 32 vCPUs (Intel Xeon).", "r²SCAN single point with band energies, 2 runs (40 atoms, 2×2×2 k-mesh): 12 s (bands at 2 k-points) and 20 s (bands at 6 k-points) on 16 vCPUs (AMD EPYC).", "r²SCANh single point with band energies (40 atoms, 4 k-points, bands at 1 k-point): 42 s on 32 vCPUs (AMD EPYC).", "Together these used 2.5 vCPU-hours."]}}